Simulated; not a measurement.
{"formula": "K2GeO2S", "space_group": "C2/m", "property": "band gap", "method": {"name": "HSE06, without phonons or spin–orbit coupling, but for the values that name the coupling", "program": "dft", "known_error": "In our tests on crystals other than halides to which it gave 4 to 6 eV, HSE06 missed 14 measured band gaps by 0.4 eV on average, nearly always too narrow, and 28 edges of absorption by as much, either way."}, "notes": ["HSE06's band edges were sought on its k-mesh, at points where the ground state's bands lie at or near their edges, and where its own levels pointed to a narrower gap. So a place that symmetry doesn't fix is usually taken from those bands, and is only rough.", "Coordinates of k are in the reciprocal axes of the conventional cell."], "structure": {"cell": {"a": 12.562, "b": 6.316, "c": 8.195, "beta": 127.25}, "sites": [["K", "4i", 0.0875, 0, 0.3132], ["K", "4i", 0.3603, 0, 0.2567], ["Ge", "4i", 0.3816, 0, 0.8144], ["O", "4g", 0, 0.2983, 0], ["O", "4i", 0.3747, 0, 0.5991], ["S", "4i", 0.1955, 0, 0.7731]], "relaxed_in": "r²SCAN", "starting_structure": "a calculated one, made by putting other elements into a structure from the Materials Project or the Crystallography Open Database and relaxing it with the learned potential PET-OMat"}, "values": {"band_gap_eV": 4.28, "gap_type": "indirect, but nearly direct", "valence_top_at": "near k = (0, 0.25, 0)", "conduction_bottom_at": "Γ", "least_direct_gap_eV": 4.3, "least_direct_gap_at": "Γ", "band_gap_with_spin_orbit_eV": 4.28}, "ground_state": {"method": "r²SCAN", "program": "dft", "energy_above_hull_meV_per_atom": 35, "band_gap_eV": 3.54, "magnetic_order": "none"}, "notes_on_the_results": {"notes": ["At their nearest, the two edges' k-points lie 0.25 Å⁻¹ apart.", "Spin–orbit coupling doesn't change the gap in r²SCAN on this structure, and so is taken not to change HSE06's."]}, "run_times": {"this_property": ["HSE06 single point with band energies (12 atoms, 3×3×3 k-mesh, bands at 7 k-points): 25 s on 16 vCPUs (Intel Xeon).", "r²SCAN+SOC single point with band energies (12 atoms, 36 k-points, with a search for the band edges over many further k-points): 19 s on 16 vCPUs (Intel Xeon).", "Together these used 12 vCPU-minutes.", "Of these, the runs added for a study of the band edges with spin–orbit coupling (methods run: r²SCAN+SOC) used 5.1 vCPU-minutes.", "A calculation may also rest on runs that weren't added for it."]}}